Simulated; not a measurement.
{"formula": "LiTaO3", "space_group": "R3c", "property": "an insulator's optical gap, which is its quasiparticle gap less the exciton's binding", "method": {"name": "G₀W₀ with the Bethe–Salpeter equation, starting from the crystal as relaxed in r²SCAN", "program": "dft", "as_run": ["Optical gap by G₀W₀ and the Bethe–Salpeter equation, in the DFT code, from r²SCAN's states on its structure from r²SCAN. Spin–orbit coupling, phonons and the ions' screening are left out."], "by_quantity": ["optical gap: G₀W₀ and the Bethe–Salpeter equation, for the lowest exciton, which may be dark or indirect"], "in_general": "The lowest singlet exciton's binding energy is taken off G₀W₀'s gap from r²SCAN, which copper can make 1 eV too low. Spin–orbit coupling, phonons and the ions' screening are left out. The result missed 45 measured optical gaps above 3 eV by 0.4 eV on average, against HSE06's 0.8. It was 0.3 eV too high in d⁰ and f⁰ oxides under 5 eV, probably partly because our basis is incomplete, and averaged 0.3 too low above 5 eV. The DFT code calculates the quasiparticle levels and solves the equation. Our own scripts extrapolate both in k-points and basis, subtract the binding from the gap, and use the Wannier–Mott formula for an exciton that is too wide.", "caveats": ["No parameter was fitted to measurement, but r²SCAN is G₀W₀'s usual start here because it came nearest to measured gaps in tests, which may have included this crystal."]}, "notes": ["Optical gap by G₀W₀ and the Bethe–Salpeter equation, in the DFT code, from r²SCAN's states on its structure from r²SCAN. Spin–orbit coupling, phonons and the ions' screening are left out."], "structure": {"cell": {"a": 5.136, "c": 13.8}, "sites": [["Li", "6a", 0, 0, 0], ["Ta", "6a", 0, 0, 0.2168], ["O", "18b", 0.0471, 0.3437, 0.2856]], "relaxed_in": "r²SCAN", "starting_structure": "a measured one from the Crystallography Open Database"}, "values": {"optical_gap_by_G₀W₀_and_the_Bethe–Salpeter_equation_in_eV": 5.24, "energy_of_the_lowest_direct_exciton_by_G₀W₀_and_the_Bethe–Salpeter_equation_in_eV": 5.27, "excess_of_the_least_direct_gap_over_the_band_gap_by_G₀W₀_before_the_exciton_in_eV": 0.03, "binding_energy_of_the_exciton_that_the_optical_gap_counts_in_eV": 0.65, "band_gap_by_G₀W₀_before_the_exciton_in_eV": 5.89, "is_found_to_have_a_dark_or_weak_lowest_exciton_with_no_bright_line_within_0.4_eV_(counted_as_no_if_its_brightness_isn't_calculated)": false}, "notes_on_the_results": {"notes": ["Band gap by G₀W₀: 5.89 eV, indirect, from a point near k = (0.01, 0.03, 0.47) to Γ. At their nearest, the two edges' k-points lie 0.22 Å⁻¹ apart. The least direct gap is 5.92 eV, at Γ. Here k is in the reciprocal axes of the conventional cell.", "On r²SCAN's bands, all moved by one shift, the equation binds the lowest singlet exciton by 0.72 eV below the least direct gap, with an electronic permittivity of 4.32 in the random-phase approximation, after numerical corrections to the 0.71 and 0.70 eV that meshes of 125 and 216 k-points give. On G₀W₀'s own levels, by a run on a coarse mesh, that becomes 0.65 eV.", "The lowest singlet is dark, with an oscillator strength of only about 0.001 per nm³. It sets the optical gap all the same, since it can still absorb a little, by itself or with a phonon. The first bright line lies about 177 meV above it.", "Optical gap: 5.24 eV, with a numerical error of about 0.07 eV. The binding energy is taken off the band gap, which lies a little under the least direct one.", "Spin–orbit coupling narrows r²SCAN's gap by 0.12 eV, which isn't included."], "on_the_method": {"uncertainty_of_the_calculation": {"optical gap": "0.07 eV"}}}, "run_times": {"this_calculation": ["G₀W₀@r²SCAN quasiparticle energies with their ground state, 5 runs (10 atoms): from 4 s (4 k-points, 273 bands, 100 eV screening cutoff) to 29 s (4×4×4 k-mesh, 273 bands, 100 eV screening cutoff) on 4 vCPUs (AMD EPYC), summing to 64 s.", "G₀W₀@r²SCAN quasiparticle energies with their ground state (10 atoms, 4 k-points, 1,957 bands, 400 eV screening cutoff): 10 s on 16 vCPUs (AMD EPYC).", "r²SCAN single point with band energies, 4 runs (10 atoms): from 4 s (108 k-points, bands at 5 k-points) to 10 s (432 k-points, bands at 53 k-points) on 4 vCPUs, summing to 27 s.", "r²SCAN DFPT permittivity and Born charges with their ground state (10 atoms, 5×5×5 k-mesh, 6×6×6 k-mesh for the field's response in a reduced basis, 800-point k-mesh for the sum of the electric susceptibility): 26 s on 16 vCPUs (AMD EPYC).", "BSE@r²SCAN singlet and triplet excitons with their ground state and RPA screening, 5 runs (10 atoms): from 9 s (4×4×4 k-mesh, 12 valence and 6 conduction bands, 84 empty bands in the screening, 50 eV screening cutoff) to 38 s (6×6×6 k-mesh, 12 valence and 6 conduction bands, 84 empty bands in the screening, 50 eV screening cutoff) on 16 vCPUs, summing to 1.8 min.", "BSE@G₀W₀@r²SCAN singlet exciton with its quasiparticle energies and ground state (10 atoms, 5×5×5 k-mesh, 12 valence and 6 conduction bands, 239 empty bands in the screening, 100 eV screening cutoff): 6.8 min on 16 vCPUs (Intel Xeon).", "r²SCAN+SOC single point with band energies (10 atoms, 108 k-points, with a search for the band edges over many further k-points): 12 s on 16 vCPUs (AMD EPYC).", "Together these used 2.6 vCPU-hours."]}}